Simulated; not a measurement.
{"formula": "RbAuTe", "space_group": "P6_3/mmc", "property": "optical response and colour of a metal", "method": {"name": "r²SCAN+rVV10", "program": "dft", "known_error": "In our tests on 21 metals, its reflectance near 633 nm missed the measured one by 4 percentage points in the median, but by 19 to 28 in copper, TiN and AuAl₂, and in an earlier test by 38 in VN."}, "notes": ["The spectrum is that of independent particles, without local fields or spin–orbit coupling. The free electrons' damping isn't calculated, but taken as 0.1 eV. The transitions between bands are smeared by 0.1 eV, and their lifetimes, which would smooth peaks and dips, are left out.", "A reflectance is a flat surface's at normal incidence, and the colour is that of its mirror reflection in daylight. They and ε are means over polarisations. The film is free-standing and has that mean ε, and the sunlight is AM1.5G. The sphere is far smaller than the wavelength, and a value for a range is a mean over photon energy. The dip is the lowest clear local minimum from 390 to 750 nm, and its place is only rough.", "r²SCAN+rVV10 puts the filled d bands of Au too high, so any transitions from them begin too low, in a true metal by some tenths of an eV.", "The remaining notes are on the crystal's structure and ground state.", "The measured crystal that matches it was made under high pressure, and may be only metastable at normal pressure."], "caution": "Some of these results are doubtful; see the notes after them.", "structure": {"cell": {"a": 4.713, "c": 10.223}, "sites": [["Rb", "2a", 0, 0, 0], ["Au", "2c", "1/3", "2/3", 0.25], ["Te", "2d", "1/3", "2/3", 0.75]], "relaxed_in": "r²SCAN+rVV10", "starting_structure": "a measured one from the Crystallography Open Database"}, "values": {"unscreened_plasma_energy_of_free_electrons_eV": null, "polarisation_of_plasmon_and_onset": "none, as they are those of the mean ε", "lowest_plasmon_eV": null, "interband_onset_eV": null, "reflectance_percent": {"450 nm": 25, "550 nm": 23, "633 nm": 22, "650 nm": 22}, "permittivity_at_633_nm": {"ε1": 6.1, "ε2": 3.4}, "dip_in_reflectance": {"wavelength_nm": 660, "reflectance_percent": 22}, "interband_ε2": {"0.5 eV": 14, "0.75 eV": 8.0, "1 eV": 5.7, "1.25 eV": 4.6, "1.5 eV": 4.0, "2 eV": 3.4, "3 eV": 4.2, "5 eV": 4.8}, "colour_CIELAB": {"L*": 55, "a*": 1, "b*": -4, "C*": 4}, "sunlight_absorbed_by_an_opaque_piece_percent": 75, "daylight_through_a_10_nm_film_percent": 66, "width_of_hyperbolic_range_eV": 0.0, "absorption_of_a_small_sphere_in_water_um2_per_um3": {"400 to 700 nm": 6.1, "700 to 1350 nm": 4.9}, "mean_interband_ε2_from_800_to_2500_nm": 6.6}, "ground_state": {"method": "r²SCAN+rVV10", "program": "dft", "energy_above_hull_meV_per_atom": 0, "magnetic_order": "none"}, "notes_on_the_results": {"notes": ["In this method it is a semimetal, whose few free carriers depend on how the Fermi level is smeared. Their plasma energy comes out about 0.7 eV (0.8 across c and 0.1 along c), which is too rough to count as a value, and the plasmon gets none either.", "Up to 8 eV, the mean ε₂ of the transitions between bands has local peaks of 11 at 3.5 eV, 5.2 at 5.6 eV and 4.3 at 6.8 eV. It is already over 1 at 0.3 eV, the lowest energy that is looked at, so no onset is given.", "At 633 nm, by axis, ε is 6.6 + 5.1i across c and 5.0 + 0.02i along c. Depending on the polarisation, it reflects 26% across c and 15% along c, a contrast of 11 points.", "The absorption of a small sphere of it in water has no strong, clear peak between 0.5 and 5 eV, but rises to 74 μm² per μm³ by 5 eV. The sphere's plasmon needs ε₁ near −3.5 and a small ε₂.", "From 4.29 eV to 5.83 eV, ε₁ is negative for one polarisation and positive for another, and that is the widest of several such stretches. But to count as hyperbolic it has to be larger in size than ε₂ in both, and no such range is 0.05 eV wide. Within that stretch it comes nearest at 5.04 eV, where ε is −1.9 + 4.8i across c and 4.8 + 4.1i along c.", "The remaining notes are on the crystal's structure and ground state.", "The ground state's bands, in r²SCAN+rVV10, touch or overlap only slightly, and that functional can close a real gap."]}, "run_times": {"this_property": ["r²SCAN+rVV10 single point with independent-particle optics (6 atoms, 405 k-points, 53 empty bands): 16 min on 4 vCPUs (AMD EPYC)."]}}